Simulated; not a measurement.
{"formula": "MnCo2Al4", "space_group": "R-3m", "property": "surface energy and work function", "of": {"face": "(0 1 -1 2)", "termination": "half a plane of Mn, with Al at 0.73 Å beneath it as cut"}, "method": {"name": "r²SCAN on a slab", "program": "dft", "known_error": "In our r²SCAN tests on four faces of Fe and Ni, work functions were 0.25 to 1.0 eV too low, and Fe's mean surface energy matched measurement; other magnets' are untested."}, "notes": ["The slab was started in the crystal's magnetic order, and no other was tried at the face.", "The surface stress is rough: in our test on one face of a metal, it went from 0.8 to 1.9 N/m with the mesh and the thickness.", "The moments are sizes, for each element's outermost atoms, however deep those lie. Each is within a sphere whose radius is about 0.4 of its atom's shortest bond, so a change in that bond at the face changes the value by that alone.", "The cut leaves half of one plane on each side, and a face that ends in a whole plane can have very different values.", "The cut breaks 17.9 Al–Al (2.70 to 2.78 Å), 14.3 Co–Al (2.38 to 2.60 Å), 14.3 Mn–Al (2.56 to 2.59 Å) and 10.7 Mn–Co (2.76 Å) bonds per nm², for the two new faces together.", "The slab is bare and stoichiometric. A learned potential (PET-OMat) chose its cut and starting positions, from which r²SCAN relaxed it. A reconstruction may have been missed, and no other thickness was tried.", "The remaining notes are on the crystal's structure and ground state.", "r²SCAN puts the magnetic metals Cr, Fe and Co too low in energy beside many of their compounds, so one that has been made can seem unstable, most of all where that element is among its competing phases.", "r²SCAN can give a metal moments that are too large, or that the real one lacks, and can choose the wrong order."], "structure": {"cell": {"a": 4.072, "c": 19.347}, "sites": [["Mn", "3a", 0, 0, 0], ["Co", "6c", 0, 0, 0.2584], ["Al", "6c", 0, 0, 0.1326], ["Al", "6c", 0, 0, 0.3897]], "relaxed_in": "r²SCAN", "starting_structure": "a calculated one from the Alexandria database", "slab": {"atoms": 56, "thickness_A": 13.3, "surface_cell": {"a": 4.07, "b": 13.73, "gamma": 90.0}}}, "values": {"surface_energy_J_per_m2": 2.03, "work_function_eV": 4.15, "tensile_surface_stress_averaged_over_directions_N_per_m": 1.7, "outer_atoms_move_out_from_slab_middle_A": {"Mn": -0.12}, "moment_within_spheres_of_topmost_atoms_μB": {"Mn": 3.86}, "their_moment_within_spheres_in_the_crystal_μB": {"Mn": 3.17}}, "ground_state": {"method": "r²SCAN", "program": "dft", "energy_above_hull_meV_per_atom": 21, "magnetic_order": "antiferromagnetic"}, "notes_on_the_results": {"notes": ["Another cut of this face gives 2.04 J/m², as the mean of its two sides."]}, "run_times": {"this_property": ["The learned potential PET-OMat, first guess at the structure, which DFT may not use (14 atoms): 13 s on 4 vCPUs (AMD EPYC).", "The learned potential PET-OMat, screening and relaxations of candidate slabs, 4 runs: from 59 s (at most 96 atoms, 1 face) to 3.1 min (at most 96 atoms, 11 faces) on 16 vCPUs (AMD EPYC), summing to 7.2 min.", "r²SCAN relaxation in a fixed cell (14 atoms, 81 k-points, spin-polarised, cell with vacuum, 4 steps): 42 s on 4 vCPUs (Intel Xeon Platinum 8488C).", "r²SCAN relaxation in a fixed cell (42 atoms, 27 k-points, spin-polarised, cell with vacuum, 5 steps): 32 s on 16 vCPUs (AMD EPYC).", "r²SCAN relaxation in a fixed cell (56 atoms, 27 k-points, spin-polarised, cell with vacuum, 5 steps): 8 s on one H100 GPU.", "r²SCAN single point, 2 runs (14 atoms, spin-polarised): 33 s (196 k-points, cell with vacuum) and 2.5 min (1,330 k-points) on 4 vCPUs.", "r²SCAN single point (42 atoms, 70 k-points, spin-polarised, cell with vacuum): 49 s on 16 vCPUs (AMD EPYC).", "r²SCAN single point (56 atoms, 56 k-points, spin-polarised, cell with vacuum): 10 s on one H100 GPU.", "r²SCAN single point (14 atoms, 1,176 k-points, spin-polarised): 79 s on 4 vCPUs (Intel Xeon 6975P-C).", "r²SCAN single point (14 atoms, 1,120 k-points, spin-polarised): 5 s on one H100 GPU.", "r²SCAN single point (56 atoms, 56 k-points, spin-polarised, cell with vacuum): 3.0 min on 16 vCPUs (AMD EPYC).", "r²SCAN relaxation in a fixed cell (56 atoms, 27 k-points, spin-polarised, cell with vacuum, 6 steps): 3.8 min on 16 vCPUs (AMD EPYC).", "Together these used 4.4 vCPU-hours and 23 s of an H100.", "These runs were for 4 cuts of its faces together."]}}